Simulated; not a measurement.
{"formula": "V2O5", "space_group": "Pmmn", "property": "relaxed structure and ground state", "method": {"name": "r²SCAN+D4", "program": "dft", "in_general": "The crystal is relaxed with density functional theory in a plane-wave PAW code, using r²SCAN+D4, with spin. That is r²SCAN, a meta-GGA functional, with the D4 correction for dispersion forces. DFT starts from a learned potential's guess (PET-MAD or PET-OMat) where that lies near the starting structure, and from the starting structure too where the guess goes far. A few collinear magnetic orders are tried wherever a moment survives, and the relaxation keeps the starting symmetry unless such an order lowers it. All this is at 0 K, for perfectly ordered crystals, without zero-point energy, spin–orbit coupling or a Hubbard U. D4 adds an attraction between pairs of atoms, whose strength goes by their elements, their numbers of neighbours and their estimated charges, and a term for triples. For many elements the pairs' strength can change abruptly with the number of neighbours, which put steps of up to 40 meV per atom in the energies of their measured crystals as we scaled the cells. Such steps turned up with Be, Na, Mg, K, Ca, Cr, Mn, Fe, Co, Ni, Rb, Sr, Tc, Ru, Pd, In, Sn, Cs, Ba, Eu, Re, Os, Tl and Pb, though seldom with some of them. Smaller ones, of up to about 7 meV per atom, also turned up with some of the other elements, most often Mo and W."}, "caution": "Some of these results are doubtful; see the notes after them.", "values": {"volume_Å3_per_atom": 12.47, "density_g_per_cm3": 3.46, "formation_energy_eV_per_atom": -2.499, "band_gap_eV": 2.12, "least_direct_gap_eV": 2.41, "magnetic_order": "none"}, "structure": {"origin_choice": 2, "cell": {"a": 3.535, "b": 11.542, "c": 4.278}, "sites": [["V", "4e", 0.25, 0.1018, 0.1123], ["O", "2a", 0.25, 0.25, 1.006], ["O", "4e", 0.25, 0.1036, 0.4802], ["O", "4e", 0.25, 0.5686, 0.9954]], "relaxed_in": "r²SCAN+D4", "starting_structure": "a measured one from the Crystallography Open Database", "before_relaxation": {"space_group": "Pmmn", "origin_choice": 2, "cell": {"a": 3.564, "b": 11.512, "c": 4.368}, "sites": [["V", "4e", 0.25, 0.1012, 0.1083], ["O", "2a", 0.25, 0.25, 0.999], ["O", "4e", 0.25, 0.1043, 0.469], ["O", "4e", 0.25, 0.5689, 0.997]]}}, "measured": ["Measured at 292 K: a = 3.564 Å, b = 11.512 Å and c = 4.368 Å (Enjalbert and Galy, Acta Crystallographica C, 1986; COD 2020756). The relaxed volume is 2.6% smaller. In the measured cell, the relaxed fractional coordinates put every atom within 0.05 Å of its measured place."], "notes_on_the_results": {"notes": ["Relaxed V₂O₅: space group Pmmn, 14 atoms in the primitive cell, 12.47 Å³ per atom, 3.46 g/cm³", "Neighbours: V has 5 O (1 at 1.57 and 4 at 1.77 to 2.03 Å) [distorted VO₅ square pyramid; 1 more O at 2.70 Å]. O1 has 2 V at 1.77 Å (150° apart). O2 has 1 V at 1.57 Å. O3 has 3 V (2 at 1.87 and 1 at 2.03 Å). The shortest V–V distance is 3.09 Å.", "The strongest bonds, judged by their lengths, form layers, but the longer bonds between those add up to enough for the network to count as three-dimensional. They wouldn't if all were about 0.1 Å longer, so calling it three-dimensional says little about how firmly the layers hold.", "Formation energy: −2.499 eV per atom, from bcc V (space group Im-3m) and O₂ molecules.", "Magnetism: no moments survive from a start with parallel spins.", "Band gap (r²SCAN+D4): 2.12 eV, indirect, from a point near k = (0.45, 0, 0.5) to Γ. The least direct gap is 2.41 eV, at the zone-boundary point k = (0, 0, 0.5). Here k is in the reciprocal axes of the conventional cell."]}, "run_times": {"this_calculation": ["r²SCAN+D4 single point (14 atoms, 60 k-points, spin-polarised): 20 s on 4 vCPUs (Intel Xeon).", "r²SCAN+D4 relaxation, 2 runs (14 atoms): 11 s (48 k-points, 2 steps) and 32 s (60 k-points, 10 steps) on 4 vCPUs.", "r²SCAN+D4 relaxation (14 atoms, 224 k-points, 2 steps): 8 s on 16 vCPUs (Intel Xeon).", "r²SCAN+D4 single point with band energies, 3 runs (14 atoms, 48 k-points): from 7 s (bands at 18 k-points) to 14 s (bands at 85 k-points) on 4 vCPUs, summing to 31 s.", "Together these used 8.4 vCPU-minutes."]}}